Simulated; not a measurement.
{"formula": "HfO2", "space_group": "P2_1/c", "property": "an insulator's quasiparticle gap, as photoemission measures it", "method": {"name": "G₀W₀, starting from the crystal as relaxed in r²SCAN", "program": "dft", "settings": {"start": "HSE06"}, "as_run": ["G₀W₀ from HSE06, by the DFT code, on the structure that r²SCAN relaxed in the DFT code, with the screening's full dependence on frequency and without spin–orbit coupling or phonons."], "by_quantity": ["band gap, least direct gap: G₀W₀ from HSE06"], "in_general": "One step of many-body perturbation theory corrects a starting functional's band edges for screened exchange and correlation. Excitons, phonons and spin–orbit coupling, which usually lower absorption edges, are left out. Started from r²SCAN it averaged 0.1 eV above 24 simple solids' measured gaps, and started from HSE06 0.3, scattering by 0.2. From r²SCAN, shallow filled d levels left gaps too narrow, by 1.4 eV in CuCl and 0.5 in ZnO, probably partly because our basis is incomplete. The DFT code calculates the quasiparticle levels. Our own scripts extrapolate them in plane waves and k-points, interpolate the corrections onto the crystal's denser bands, and for heavy atoms may estimate spin–orbit coupling from its effect in r²SCAN."}, "notes": ["G₀W₀ from HSE06, by the DFT code, on the structure that r²SCAN relaxed in the DFT code, with the screening's full dependence on frequency and without spin–orbit coupling or phonons."], "caution": "Some of these results are doubtful; see the notes after them.", "values": {"band_gap_by_G₀W₀_from_HSE06_in_eV": 6.6, "least_direct_gap_by_G₀W₀_from_HSE06_in_eV": 6.67, "excess_of_the_least_direct_gap_over_the_band_gap_by_G₀W₀_from_HSE06_in_eV": 0.08}, "structure": {"cell": {"a": 5.114, "b": 5.181, "c": 5.296, "beta": 99.49}, "sites": [["Hf", "4e", 0.2238, 0.0419, 0.2919], ["O", "4e", 0.0521, 0.7424, 0.5214], ["O", "4e", 0.4302, 0.1665, 0.6558]], "relaxed_in": "r²SCAN", "starting_structure": "a measured one from the Crystallography Open Database"}, "notes_on_the_results": {"notes": ["Band gap by G₀W₀: 6.60 eV, indirect, from Γ to the zone-boundary point k = (0.5, 0, 0). The least direct gap is 6.67 eV, at a point near k = (0.45, 0, 0.13). Here k is in the reciprocal axes of the conventional cell.", "In HSE06, G₀W₀'s two edge states lie 5.68 eV apart. With bare exact exchange in place of HSE06's exchange and correlation they would lie 14.7 eV apart, so screening takes back 8.1 eV. The quasiparticles' weights Z are 0.80 at the top and 0.85 at the bottom.", "Convergence: 54 k-points, with the screening and the empty bands cut off at 100 eV, give an unconverged 6.20 eV. Extrapolating the mesh, from 27 and 54 points, changes that by 0.00 eV. Extrapolating the basis, by runs with harder PAW files and cutoffs of up to 260 eV on a coarser mesh, from r²SCAN, and by a remainder that is fitted to higher cutoffs in small cells, changes it by +0.40 eV. An edge lies between the mesh's points, where the correction is interpolated. The numerical error is about ±0.10 eV, mostly from the basis.", "Spin–orbit coupling changes r²SCAN's gap by under 0.02 eV."], "on_the_method": {"caveats": ["An edge lies between the mesh's points, where the correction is interpolated. The numerical error is about ±0.10 eV, mostly from the basis."], "uncertainty_of_the_calculation": {"band gap": "0.1 eV"}}}, "run_times": {"this_calculation": ["G₀W₀@HSE06 quasiparticle energies with their ground state, 2 runs (12 atoms, 390 bands, 100 eV screening cutoff): 8.9 min (3×3×3 k-mesh) and 41 min (54 k-points) on 16 vCPUs (Intel Xeon).", "G₀W₀@r²SCAN quasiparticle energies with their ground state, 4 runs (12 atoms, 4 k-points): from 44 s (390 bands, 100 eV screening cutoff) to 15 min (1,394 bands, 260 eV screening cutoff) on 4 vCPUs (Intel Xeon), summing to 22 min.", "r²SCAN single point with band energies, 2 runs (12 atoms, 72 k-points): 9 s (bands at 1 k-point) and 11 s (bands at 18 k-points) on 4 vCPUs (Intel Xeon).", "r²SCAN+SOC single point with band energies (12 atoms, 72 k-points, with a search for the band edges over many further k-points): 1.9 min on 16 vCPUs (AMD EPYC).", "Together these used 15 vCPU-hours."]}}